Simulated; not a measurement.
{"formula": "Au2SnF8", "space_group": "P-1", "property": "electronic permittivity and Born charges", "method": {"name": "HSE06 perturbation theory, with the ions held, on the structure from r²SCAN+rVV10", "program": "dft", "known_error": "In our tests of HSE06 on 19 crystals without moments, the electronic permittivity was typically 2% from the measured one, and at worst 35% too low."}, "notes": ["The indices and the reflectance, at normal incidence, hold well below the gap and above the vibrations, and the polarisability is by Clausius and Mossotti's relation. A single permittivity is a mean over directions, and the single index and the reflectance follow from the mean electronic permittivity. The principal indices are listed lowest first, and the birefringence is their spread.", "Tensors have x along a and y in the plane of a and b, and a Born tensor is that of the atom at its site's listed position, with a row for each direction of the field. An element's sites are numbered in the structure's order.", "The structure's stability wasn't tested in HSE06.", "The values leave out spin–orbit coupling.", "The remaining notes are on the crystal's structure and ground state.", "In our tests on compounds of Rh, Ir, Pd, Pt or Au with oxygen or a halogen, the gap in r²SCAN+rVV10 was typically 30 to 50% narrower than HSE06's, which may itself be too wide.", "With spin–orbit coupling a gap in r²SCAN+rVV10 is usually too narrow, so it needn't be nearer the real one than the gap without."], "values": {"electronic_permittivity": 3.06, "refractive_index": 1.75, "principal_refractive_indices": [1.527, 1.712, 1.977], "birefringence": 0.45, "reflectance_below_the_gap": 0.074, "electronic_polarisability_Å3_per_formula_unit": 15.2, "electronic_permittivity_tensor": [[3.41, 0.61, 0.1], [0.61, 2.89, 0.39], [0.1, 0.39, 2.87]], "born_charges_e": [{"site": "Au", "mean": 2.2, "tensor": [[2.65, 0.4, -0.63], [0.6, 1.65, 0.4], [-0.16, 0.54, 2.29]]}, {"site": "Sn", "mean": 4.34, "tensor": [[4.21, -0.29, 1.04], [-0.11, 4.07, 1.15], [-0.41, 0.78, 4.75]]}, {"site": "F1", "mean": -1.09, "tensor": [[-0.91, 0.35, 0.46], [0.63, -0.84, -0.69], [0.87, -0.58, -1.53]]}, {"site": "F2", "mean": -1.0, "tensor": [[-0.84, -0.12, -0.04], [-0.16, -1.12, 0.19], [0.08, 0.18, -1.03]]}, {"site": "F3", "mean": -0.76, "tensor": [[-1.17, 0.34, 0.71], [-0.02, -0.39, 0.19], [0.22, -0.04, -0.73]]}, {"site": "F4", "mean": -1.52, "tensor": [[-1.84, -0.83, -1.03], [-0.99, -1.33, -0.67], [-0.82, -0.49, -1.38]]}]}, "structure": {"cell": {"a": 5.031, "b": 5.659, "c": 6.012, "alpha": 93.97, "beta": 107.46, "gamma": 104.01}, "sites": [["Au", "2i", 0.244, 0.6529, 0.582], ["Sn", "1a", 0, 0, 0], ["F", "2i", 0.1958, 0.7604, 0.8882], ["F", "2i", 0.2004, 0.2379, 0.8541], ["F", "2i", 0.3128, 0.5629, 0.2979], ["F", "2i", 0.3355, 0.0833, 0.3023]], "relaxed_in": "r²SCAN+rVV10", "starting_structure": "a calculated one from the Alexandria database"}, "ground_state": {"method": "r²SCAN+rVV10", "program": "dft", "energy_above_hull_meV_per_atom": 23, "magnetic_order": "none"}, "notes_on_the_results": {"notes": ["Light that passes straight through the layers has indices of 1.686 and 1.938, which differ by 0.252."]}, "run_times": {"this_property": ["HSE06 single point (11 atoms, 36 k-points): 12 s on 16 vCPUs (AMD EPYC).", "HSE06 DFPT permittivity and Born charges with their ground state (11 atoms, 36 k-points, further k-points of its own for the field's response): 79 s on 16 vCPUs (AMD EPYC).", "Together these used 24 vCPU-minutes."]}}